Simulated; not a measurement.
{"material": "RuGa on diamond(001)", "family": "contacts to diamond", "design": {"semiconductor": "diamond", "face": "(001)", "contact": "RuGa", "termination": null}, "name": "RuGa on diamond(001)", "semiconductor": "diamond", "semiconductor_face": "(001)", "contact": "RuGa", "contact_structure": "relaxed from COD 1523920", "contact_space_group": "Pm-3m", "spin": "none, so any magnetic order is left out", "terminating_element": null, "segregated_element": null, "method": "Periodic cells of alternating semiconductor and contact, each with two interfaces and its own orientation of the contact, which takes the strain. The learned potential PET-MAD chose each cell's endings and arrangement. Our DFT code then relaxed all but the semiconductor's middle in r²SCAN (PAW, 480 eV). A barrier joins r²SCAN's Fermi level to the bulk's HSE06 band edges through the electrostatic potential in that middle, with spin–orbit coupling in the valence edge. It and the interface energy are means of the cell's two interfaces. The interface energy is against the bulk semiconductor and the strained contact, whose strain energy is the learned potential's, at the chemical potentials given, which are in the middle of any range that is left free, and against the pure element for any added atoms. That with no reservoir has each cell at the potentials that favour it least, of those that the two crystals allow. A relaxation has settled once its forces are under 0.12 eV/Å and the next step promises under 0.03 eV, or once they are under 0.35 eV/Å and two steps have gained under 0.03 eV.", "check_against_measurements": {"summary": "This method failed its comparison with measurements on such contacts. Against published hole barriers of 38 contacts on bare or terminated diamond, it was 0.62 eV off (root mean square), and 0.31 eV too high on average. The difference between two contacts or terminations was 0.66 eV off, which ties with the 0.67 eV of predicting none. Compounds and interface energies are unchecked. That comparison came before terminated faces were made to keep their order, and a rerun of most of those cases was no better. The calculated gap is 5.30 eV, against a measured 5.47 (as quoted by Baumann and Nemanich, Journal of Applied Physics 83, 2072, 1998). So these values are this method's, and aren't known to be a real contact's.", "properties": {}}, "notes": ["with one cell, the barrier is that of the arrangement found, and another search could give a different one", "every interface is clean and at 0 K; the search lets the outer 3 to 4 Å of each crystal mix, which for a reactive metal can take up most or all of the contact, as that may be only 11 Å thick", "the search is short and can miss the lowest arrangement, and the barriers have no image lowering or band bending", "the k-mesh is shifted to leave out the zone's centre, so states at a band's very edge aren't sampled; a negative barrier means that the Fermi level lies in the band, and its size is rough", "VASP supplied the band edges' small steps from the k-mesh to the true extrema, and the spin–orbit shift"], "electron_barrier_eV": 4.51, "hole_barrier_eV": 0.79, "hse06_band_gap_eV": 5.3, "interface_energy_J_per_m2": 3.61, "interface_energy_with_no_reservoir_J_per_m2": 3.88, "values_are": "means over the cells", "cells_without_a_result": 0, "barrier_standard_error_eV": 0.14, "barrier_standard_error_is": "from the 0.14 eV by which such a contact's cells usually scatter", "chemical_potentials_against_the_elements_eV": {"C": 0.0, "Ru": -0.32, "Ga": -0.32}, "cells": [{"contact_face": "(110)", "contact_strains_percent": [2.8, -3.0], "area_angstrom2": 38.0, "formula": "C108Ga23Ru19", "electron_barrier_eV": 4.51, "hole_barrier_eV": 0.79, "interface_energy_J_per_m2": 3.61, "k_mesh": [6, 4, 1], "largest_force_eV_per_angstrom": 0.306, "relaxation_settled": true, "thickest_mixed_layer_angstrom": 0.0, "contact_atoms": 42, "contact_atoms_over_3.6_angstrom_from_the_semiconductors": 30, "structure_from_the_learned_potential": {"lattice_angstrom": [[5.035, 0.0, 0.0], [0.0, 7.553, 0.0], [0.837, 3.77, 31.612]], "species": ["Ga", "Ga", "Ga", "Ru", "Ru", "Ru", "Ga", "Ru", "Ga", "Ga", "Ga", "Ru", "C", "C", "C", "C", "C", "C", "C", "C", "C", "C", "C", "C", "C", "C", "C", "C", "C", "C", "C", "C", "C", "C", "C", "C", "C", "C", "C", "C", "C", "C", "C", "C", "C", "C", "C", "C", "C", "C", "C", "C", "C", "C", "C", "C", "C", "C", "C", "C", "C", "C", "C", "C", "C", "C", "C", "C", "C", "C", "C", "C", "C", "C", "C", "C", "C", "C", "C", "C", "C", "C", "C", "C", "C", "C", "C", "C", "C", "C", "C", "C", "C", "C", "C", "C", "C", "C", "C", "C", "C", "C", "C", "C", "C", "C", "C", "C", "C", "C", "C", "C", "C", "C", "C", "C", "C", "C", "C", "C", "Ru", "Ga", "Ga", "Ga", "Ru", "Ga", "Ru", "Ru", "Ru", "Ga", "Ga", "Ga", "Ru", "Ga", "Ru", "Ga", "Ru", "Ga", "Ru", "Ga", "Ru", "Ga", "Ru", "Ga", "Ru", "Ga", "Ru", "Ga", "Ru", "Ga"], "cartesian_positions_angstrom": [[1.499, 1.313, -11.222], [3.36, 6.201, -11.195], [4.928, 3.787, -11.119], [2.417, 3.793, -11.137], [4.003, 1.179, -10.936], [0.844, 6.347, -10.881], [2.432, 7.531, -9.061], [0.796, 2.508, -9.017], [3.316, 2.663, -8.991], [1.485, 4.895, -8.934], [4.903, 7.559, -8.91], [4.021, 5.037, -8.772], [2.48, 5.04, -7.134], [-0.015, 5.046, -7.071], [2.034, 2.523, -7.065], [2.056, 7.54, -7.043], [0.462, 2.515, -7.019], [0.434, 7.537, -7.007], [2.454, 3.795, -6.283], [2.463, 6.276, -6.272], [2.429, 1.255, -6.271], [0.06, 3.781, -6.248], [0.067, 6.287, -6.222], [0.088, 1.254, -6.225], [3.772, 1.261, -5.424], [3.772, 3.75, -5.396], [3.771, 6.311, -5.385], [1.27, 6.257, -5.277], [1.262, 3.814, -5.291], [1.27, 1.258, -5.249], [3.779, 2.508, -4.483], [3.768, 5.032, -4.481], [3.774, 0.007, -4.488], [1.261, 2.53, -4.419], [1.26, 5.03, -4.406], [1.266, 7.543, -4.414], [2.518, 0.0, -3.561], [2.518, 2.518, -3.561], [2.518, 5.036, -3.561], [0.0, 0.0, -3.561], [0.0, 2.518, -3.561], [0.0, 5.036, -3.561], [2.518, 1.259, -2.67], [2.518, 3.777, -2.67], [2.518, 6.294, -2.67], [0.0, 1.259, -2.67], [0.0, 3.777, -2.67], [5.036, 6.294, -2.67], [3.777, 6.294, -1.78], [3.777, 1.259, -1.78], [3.777, 3.777, -1.78], [1.259, 6.294, -1.78], [1.259, 1.259, -1.78], [1.259, 3.777, -1.78], [3.777, 7.553, -0.89], [3.777, 2.518, -0.89], [3.777, 5.036, -0.89], [1.259, 7.553, -0.89], [1.259, 2.518, -0.89], [1.259, 5.036, -0.89], [0.0, 5.036, 0.0], [0.0, 0.0, 0.0], [0.0, 2.518, 0.0], [2.518, 5.036, 0.0], [2.518, 0.0, 0.0], [2.518, 2.518, 0.0], [0.0, 6.294, 0.89], [0.0, 1.259, 0.89], [0.0, 3.777, 0.89], [2.518, 6.294, 0.89], [2.518, 1.259, 0.89], [2.518, 3.777, 0.89], [1.259, 3.777, 1.78], [1.259, 6.294, 1.78], [1.259, 1.259, 1.78], [3.777, 3.777, 1.78], [3.777, 6.294, 1.78], [3.777, 1.259, 1.78], [1.259, 5.036, 2.67], [1.259, 7.553, 2.67], [1.259, 2.518, 2.67], [3.777, 5.036, 2.67], [3.777, 7.553, 2.67], [3.777, 2.518, 2.67], [2.518, 2.518, 3.561], [2.518, 5.036, 3.561], [2.518, 0.0, 3.561], [5.036, 2.518, 3.561], [5.036, 5.036, 3.561], [5.036, 0.0, 3.561], [2.509, 1.254, 4.449], [2.505, 6.294, 4.451], [2.51, 3.784, 4.453], [0.001, 1.254, 4.448], [0.005, 6.297, 4.448], [0.0, 3.779, 4.46], [3.777, 6.292, 5.298], [3.777, 1.235, 5.298], [3.777, 3.789, 5.314], [1.25, 1.258, 5.378], [1.25, 6.294, 5.38], [1.254, 3.776, 5.386], [3.77, 2.507, 6.136], [3.784, 7.513, 6.168], [3.775, 5.077, 6.179], [1.251, 0.019, 6.275], [1.25, 5.019, 6.287], [1.248, 2.516, 6.315], [2.598, 2.515, 7.114], [2.58, -0.004, 7.113], [2.574, 5.056, 7.142], [4.978, 7.541, 7.154], [4.972, 5.056, 7.166], [4.934, 2.505, 7.155], [2.941, 1.252, 7.896], [2.951, 3.775, 7.905], [4.568, 1.243, 7.946], [4.533, 3.783, 7.942], [2.511, 6.314, 7.972], [4.987, 6.3, 8.019], [1.486, 6.298, 9.665], [2.382, 1.254, 9.796], [3.987, 6.151, 9.825], [0.783, 3.917, 9.869], [3.294, 3.765, 9.904], [4.949, 1.221, 9.95], [3.352, 0.046, 11.775], [1.476, 2.433, 11.818], [4.927, 5.043, 12.024], [2.402, 5.036, 12.008], [0.833, 7.453, 12.089], [4.008, 2.566, 12.107], [4.925, 1.236, 14.105], [2.41, 1.239, 14.087], [1.634, 6.273, 14.148], [4.126, 6.289, 14.127], [3.197, 3.756, 14.158], [0.701, 3.75, 14.109], [3.262, 7.541, 16.255], [0.74, 7.536, 16.218], [4.922, 5.004, 16.249], [2.409, 5.013, 16.285], [1.569, 2.499, 16.246], [4.089, 2.495, 16.249], [1.518, 6.279, 18.345], [4.059, 6.268, 18.389], [3.253, 3.748, 18.395], [0.736, 3.756, 18.414], [4.988, 1.242, 18.352], [2.445, 1.257, 18.377]]}, "structure_relaxed_in_r2scan": {"lattice_angstrom": [[5.035, 0.0, 0.0], [0.0, 7.553, 0.0], [0.85, 3.779, 31.555]], "species": ["Ga", "Ga", "Ga", "Ru", "Ru", "Ru", "Ga", "Ru", "Ga", "Ga", "Ga", "Ru", "C", "C", "C", "C", "C", "C", "C", "C", "C", "C", "C", "C", "C", "C", "C", "C", "C", "C", "C", "C", "C", "C", "C", "C", "C", "C", "C", "C", "C", "C", "C", "C", "C", "C", "C", "C", "C", "C", "C", "C", "C", "C", "C", "C", "C", "C", "C", "C", "C", "C", "C", "C", "C", "C", "C", "C", "C", "C", "C", "C", "C", "C", "C", "C", "C", "C", "C", "C", "C", "C", "C", "C", "C", "C", "C", "C", "C", "C", "C", "C", "C", "C", "C", "C", "C", "C", "C", "C", "C", "C", "C", "C", "C", "C", "C", "C", "C", "C", "C", "C", "C", "C", "C", "C", "C", "C", "C", "C", "Ru", "Ga", "Ga", "Ga", "Ru", "Ga", "Ru", "Ru", "Ru", "Ga", "Ga", "Ga", "Ru", "Ga", "Ru", "Ga", "Ru", "Ga", "Ru", "Ga", "Ru", "Ga", "Ru", "Ga", "Ru", "Ga", "Ru", "Ga", "Ru", "Ga"], "cartesian_positions_angstrom": [[1.468, 1.266, -11.224], [3.358, 6.189, -11.203], [4.862, 3.786, -11.082], [2.353, 3.759, -11.066], [3.957, 1.182, -10.864], [0.852, 6.328, -10.852], [2.434, 7.458, -9.037], [0.696, 2.444, -9.06], [3.248, 2.656, -8.883], [1.338, 4.871, -8.867], [4.884, 7.506, -8.888], [3.871, 5.101, -8.836], [2.456, 5.041, -7.116], [0.059, 5.046, -7.1], [2.043, 2.514, -7.065], [2.05, 7.545, -7.052], [0.457, 2.512, -7.025], [0.422, 7.548, -7.01], [2.453, 3.791, -6.274], [2.456, 6.287, -6.262], [2.425, 1.246, -6.261], [0.052, 3.789, -6.261], [0.066, 6.284, -6.234], [0.09, 1.256, -6.224], [3.775, 1.266, -5.432], [3.768, 3.756, -5.408], [3.774, 6.314, -5.399], [1.264, 6.258, -5.277], [1.26, 3.809, -5.292], [1.264, 1.262, -5.246], [3.775, 2.514, -4.493], [3.772, 5.036, -4.495], [3.774, 0.009, -4.494], [1.26, 2.531, -4.417], [1.261, 5.03, -4.413], [1.262, 7.545, -4.415], [2.518, 0.0, -3.561], [2.518, 2.518, -3.561], [2.518, 5.036, -3.561], [0.0, 0.0, -3.561], [0.0, 2.518, -3.561], [0.0, 5.036, -3.561], [2.518, 1.259, -2.67], [2.518, 3.777, -2.67], [2.518, 6.294, -2.67], [0.0, 1.259, -2.67], [0.0, 3.777, -2.67], [5.036, 6.294, -2.67], [3.777, 6.294, -1.78], [3.777, 1.259, -1.78], [3.777, 3.777, -1.78], [1.259, 6.294, -1.78], [1.259, 1.259, -1.78], [1.259, 3.777, -1.78], [3.777, 7.553, -0.89], [3.777, 2.518, -0.89], [3.777, 5.036, -0.89], [1.259, 7.553, -0.89], [1.259, 2.518, -0.89], [1.259, 5.036, -0.89], [0.0, 5.036, 0.0], [0.0, 0.0, 0.0], [0.0, 2.518, 0.0], [2.518, 5.036, 0.0], [2.518, 0.0, 0.0], [2.518, 2.518, 0.0], [0.0, 6.294, 0.89], [0.0, 1.259, 0.89], [0.0, 3.777, 0.89], [2.518, 6.294, 0.89], [2.518, 1.259, 0.89], [2.518, 3.777, 0.89], [1.259, 3.777, 1.78], [1.259, 6.294, 1.78], [1.259, 1.259, 1.78], [3.777, 3.777, 1.78], [3.777, 6.294, 1.78], [3.777, 1.259, 1.78], [1.259, 5.036, 2.67], [1.259, 7.553, 2.67], [1.259, 2.518, 2.67], [3.777, 5.036, 2.67], [3.777, 7.553, 2.67], [3.777, 2.518, 2.67], [2.518, 2.518, 3.561], [2.518, 5.036, 3.561], [2.518, 0.0, 3.561], [5.036, 2.518, 3.561], [5.036, 5.036, 3.561], [5.036, 0.0, 3.561], [2.51, 1.258, 4.451], [2.503, 6.293, 4.45], [2.511, 3.779, 4.454], [0.006, 1.257, 4.449], [0.006, 6.292, 4.448], [0.006, 3.781, 4.452], [3.774, 6.292, 5.297], [3.778, 1.251, 5.302], [3.778, 3.785, 5.308], [1.256, 1.272, 5.381], [1.251, 6.291, 5.387], [1.256, 3.763, 5.386], [3.78, 2.518, 6.139], [3.779, 7.519, 6.165], [3.775, 5.069, 6.173], [1.252, 0.022, 6.283], [1.253, 5.008, 6.297], [1.257, 2.519, 6.329], [2.606, 2.511, 7.118], [2.578, -0.013, 7.119], [2.572, 5.047, 7.151], [4.973, 7.543, 7.149], [4.968, 5.052, 7.157], [4.94, 2.51, 7.152], [2.94, 1.246, 7.897], [2.972, 3.769, 7.914], [4.568, 1.25, 7.936], [4.556, 3.779, 7.953], [2.575, 6.304, 7.988], [4.972, 6.298, 8.004], [1.35, 6.361, 9.724], [2.371, 1.208, 9.777], [3.853, 6.13, 9.759], [0.734, 3.916, 9.766], [3.217, 3.702, 9.948], [4.958, 1.164, 9.924], [3.369, 0.03, 11.748], [1.43, 2.439, 11.742], [4.885, 5.016, 11.957], [2.355, 5.041, 11.97], [0.841, 7.446, 12.099], [3.978, 2.524, 12.112], [4.922, 1.233, 14.089], [2.399, 1.226, 14.052], [1.615, 6.237, 14.137], [4.111, 6.269, 14.085], [3.169, 3.754, 14.127], [0.67, 3.743, 14.063], [3.227, 7.528, 16.223], [0.712, 7.512, 16.194], [4.908, 4.984, 16.221], [2.392, 4.998, 16.263], [1.549, 2.48, 16.221], [4.067, 2.48, 16.213], [1.482, 6.272, 18.318], [4.023, 6.264, 18.378], [3.258, 3.74, 18.356], [0.732, 3.738, 18.391], [4.963, 1.207, 18.312], [2.427, 1.239, 18.361]]}}], "notes_on_the_results": {"notes": ["the search could add or remove atoms at the chemical potentials given, as if from a reservoir, and the interface energy includes what that gained; had the two crystals been their only source, with pure elements left over, the same cells would give 3.88 J/m², or less if those elements reacted in turn"]}, "run_times": ["structure search with the learned potential PET-MAD, 4 runs (141 to 216 atoms): 692 to 1,090 s each on 16 vCPUs (AMD EPYC, Intel Xeon).", "r²SCAN relaxation in our DFT code (150 atoms): 478 s on 16 vCPUs (Intel Xeon).", "r²SCAN single point in our DFT code (150 atoms): 285 s on 16 vCPUs (AMD EPYC)."]}